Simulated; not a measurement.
{"formula": "RbLi2YBr6", "space_group": "R3", "property": "Bader charges", "method": {"name": "r²SCAN+rVV10, with Bader's analysis of the density", "program": "our DFT code", "known_error": "In our tests on over 100 crystals, our DFT code's and VASP's mean charges of an element differed by 0.01 e in the median, and by about 0.3 e at most, in perchlorates, where our DFT code's match a calculation with all the electrons."}, "notes": ["A Bader charge is not an oxidation state: in a salt it's usually smaller, and in an alloy it also counts how the atoms share the space.", "Our own script averages the atoms' charges, and gives any maximum of the density on a bond between two like atoms of a non-metal or metalloid to those atoms.", "The remaining notes are on the crystal's structure and ground state.", "The gap of a halide in r²SCAN+rVV10 is typically 25 to 35% too narrow, by our tests."], "structure": {"cell": {"a": 7.213, "c": 19.525}, "sites": [["Rb", "3a", 0, 0, 0], ["Li", "3a", 0, 0, 0.2155], ["Li", "3a", 0, 0, 0.7266], ["Y", "3a", 0, 0, 0.5336], ["Br", "9b", 0.0054, 0.3478, 0.4665], ["Br", "9b", 0.1064, 0.7686, 0.2951]], "relaxed_in": "r²SCAN+rVV10", "starting_structure": "a calculated one from the Alexandria database"}, "values": {"mean_charges_e": {"Rb": 0.85, "Li": 0.92, "Y": 2.1, "Br": -0.8}, "mean_basin_volumes_Å3": {"Rb": 28.2, "Li": 4.1, "Y": 15.2, "Br": 40.1}}, "ground_state": {"method": "r²SCAN+rVV10", "program": "our DFT code", "energy_above_hull_meV_per_atom": 44, "magnetic_order": "none"}, "run_times": {"this_property": ["Our DFT code, r²SCAN+rVV10 single point with Bader charges (10 atoms, 5×5×5 k-mesh): 33 s on 4 vCPUs (Intel Xeon)."]}}